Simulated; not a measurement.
{"formula": "BaNi3Si2", "space_group": "C2/m", "property": "Bader charges", "method": {"name": "r²SCAN, with Bader's analysis of the density", "program": "our DFT code", "known_error": "In our tests on over 100 crystals, our DFT code's and VASP's mean charges of an element differed by 0.01 e in the median, and by about 0.3 e at most, in perchlorates, where our DFT code's match a calculation with all the electrons."}, "notes": ["Sites are numbered by element in the order of the structure's list, and are given only where an element's atoms differ by 0.05 e or more.", "A Bader charge is not an oxidation state: in a salt it's usually smaller, and in an alloy it also counts how the atoms share the space.", "Our own script averages the atoms' charges, and gives any maximum of the density on a bond between two like atoms of a non-metal or metalloid to those atoms.", "Electrons between the atoms, as in an electride, count as an atom's unless the density has a maximum there."], "structure": {"cell": {"a": 14.784, "b": 3.877, "c": 7.917, "beta": 113.06}, "sites": [["Ba", "4i", 0.1443, 0, 0.062], ["Ni", "4i", 0.0386, 0, 0.3896], ["Ni", "4i", 0.3128, 0, 0.5498], ["Ni", "4i", 0.412, 0, 0.3698], ["Si", "4i", 0.1797, 0, 0.6324], ["Si", "4i", 0.474, 0, 0.7496]], "relaxed_in": "r²SCAN", "starting_structure": "a calculated one from the Alexandria database"}, "values": {"mean_charges_e": {"Ba": 1.2, "Ni": -0.41, "Si": 0.01}, "charges_of_unlike_sites_e": {"Ni1": -0.53, "Ni2": -0.31, "Ni3": -0.37}, "mean_basin_volumes_Å3": {"Ba": 26.7, "Ni": 14.0, "Si": 17.9}}, "ground_state": {"method": "r²SCAN", "program": "our DFT code", "energy_above_hull_meV_per_atom": 96, "magnetic_order": "none"}, "notes_on_the_results": {"notes": ["The remaining notes are on the crystal's structure and ground state.", "Another structure of this formula, one from Alexandria in space group P6_3/mmc, lies 54 meV per atom below the crystal."]}, "run_times": {"this_property": ["Our DFT code, r²SCAN single point with Bader charges (12 atoms, 525 k-points): 32 s on 16 vCPUs (Intel Xeon)."]}}